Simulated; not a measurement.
{"material": "amorphous SiO₂/largely crystalline HfO₂ with an oxide layer of 75% Sr and 25% Nb", "family": "dipole layers between amorphous silica and largely crystalline hafnia", "design": {"dopant": "Nb", "codopant": "Sr", "share": 75}, "added_cations_1e14_per_cm2": {"Nb": 1.81, "Sr": 5.44}, "method": "Learned potentials made this structure. NEP89 quenched the two films, and PET-MAD relaxed them, and then, with every mass set to 25 u, melted the middle of the stack at 5000 K, held it at 3200 K for 4.5 ps, cooled it to 1400 K in 9 ps and then to 100 K, and relaxed it. r²SCAN at 500 eV (PAW, Γ point, dipole correction) then relaxed it for up to 12 steps, towards 0.12 eV/Å. Atoms tagged 0 stayed where the potentials put them, and those tagged 2 moved as one body. The undoped stacks' and crystalline oxides' values were calculated beforehand in the DFT code, with the same PAW files. A threshold shift is the vacuum step of a blank, which is the same stack with a layer of HfO₂, less this stack's.", "check_against_measurements": "This method missed its check: for six elements, differences between mean shifts were 0.32 V off, where 0.25 was allowed and predicting no change gives 0.44. That supports a large change's direction, and not its size. The other quantities are unchecked. No measured shift was compared for Nb. Measured with Sr alone, in other stacks: the most negative of five caps of unknown dose (Kirsch et al., Applied Physics Letters, 2008), whose shifts were 0.25 to 0.6 V in size (Sivasubramani et al., VLSI Symposium 2007).", "limits": "There is no silicon channel, gate metal or fixed charge, and the layer was put at the interface by hand. The potentials have no explicit long-range electrostatics. PET-MAD's energies favour large dipoles more than r²SCAN's do, so it probably exaggerates differences between layers. The slab's free faces can set its gap. The melt's height is fixed by an assumed volume for each oxide, which the added thickness mostly repeats.", "note": "This is one small glass. Its step scatters from glass to glass by 0.6 to 1.2 V, depending on the layer, so only the mean of many is a prediction. A state's shares are as the DFT code divides it among the atoms, and another division would give other shares.", "zero_of_the_shifts": "The blank only adds HfO₂ to HfO₂, which should shift nothing, yet its vacuum step lies 0.26 ± 0.05 V from that of the stack with no layer, for an unknown cause. So the zero of these shifts is unsure by about that much, and those from the blank were mostly more negative than the measured ones.", "threshold_shift_of_all_cells_V": {"mean": -0.974, "standard_error": 0.083, "cells": 128, "mean_from_the_stack_with_no_layer": -0.709}, "r2SCAN": {"vacuum_step_hafnia_less_silica_eV": -1.628, "slab_gap_eV": 2.759, "highest_filled_state_shares": {"Si": 0.05, "O": 0.94, "Hf": 0.0, "Sr": 0.01, "Nb": 0.0}, "lowest_empty_state_shares": {"Si": 0.0, "O": 0.34, "Hf": 0.07, "Sr": 0.0, "Nb": 0.59}, "threshold_shift_V": 0.002, "largest_force_left_eV_per_angstrom": 0.096, "dopants": {"Nb": {"effective_coordination_number": 4.74, "oxygen_bond_angstrom": 1.935, "share_of_its_oxygens_on_Si": 0.1, "share_of_its_oxygens_on_Hf": 0.8}, "Sr": {"effective_coordination_number": 5.2, "oxygen_bond_angstrom": 2.541, "share_of_its_oxygens_on_Si": 0.73, "share_of_its_oxygens_on_Hf": 0.35}}, "Si_O_Si_bridges": 42, "oxygens_on_one_Si": 13, "O_O_bonds": 0}, "structure_from_the_learned_potentials": {"cell_angstrom": [10.5, 10.5, 29.0], "elements": "Si Si O O Si O O Si O Si Si Si O O O O Si Si O O O O Si O O O O O Si O Si O O O O O Si O Si O Si O O O O O O O O O Si O Si Si Si Si O Si O O O O O Si Si O O O O O O Si O O O O O O Hf O O O O O Hf O O Hf O Hf O O Hf O O O Hf Hf O Hf Hf O O Hf O O O O Hf Hf O Hf Hf Hf O O O O Hf O O O O O O O Hf O Hf Hf O O Hf O O O O Hf Hf Hf O Hf O O O O Sr Sr Nb O O O Sr O O O Sr O Sr Sr O Nb O", "tags": "1001111011100101110100101010010110101001110001111110100011100001001110101122122121122222211111211212222112122221212111122211111121222121212111221111111111111111111", "positions_angstrom": [[9.743, 3.339, 16.502], [10.06, 7.42, 6.162], [2.42, 7.739, 7.3], [3.784, 8.166, 9.689], [7.742, 8.457, 13.608], [0.692, 3.535, 9.342], [5.888, 5.5, 9.815], [6.4, 3.985, 6.708], [6.228, 0.283, 10.871], [4.217, 2.396, 13.029], [8.392, 2.494, 10.993], [7.18, 6.887, 5.856], [9.618, 8.591, 7.214], [3.326, 1.11, 12.506], [2.889, 2.609, 8.225], [0.56, 9.173, 9.391], [1.796, 1.239, 11.907], [7.379, 4.908, 9.432], [6.654, 5.325, 5.766], [0.674, 5.215, 11.61], [2.307, 5.9, 5.505], [6.117, 7.909, 5.125], [4.77, 4.915, 11.034], [0.992, 3.598, 6.699], [4.091, 3.955, 9.866], [8.722, 7.001, 5.296], [7.034, 9.942, 13.275], [6.251, 1.048, 8.272], [8.091, 9.01, 7.579], [3.507, 6.0, 11.129], [3.432, 8.661, 8.151], [1.691, 2.889, 11.876], [10.016, 2.229, 17.772], [0.709, 1.144, 8.146], [7.421, 3.65, 10.5], [4.889, 4.062, 7.278], [0.64, 3.786, 10.943], [2.571, 5.163, 7.979], [4.986, 8.916, 5.75], [1.998, 8.116, 11.832], [1.395, 10.443, 9.036], [6.435, 7.522, 14.101], [0.806, 8.001, 5.258], [0.138, 6.085, 6.923], [6.625, 2.439, 6.127], [4.558, 8.092, 12.279], [8.406, 1.369, 9.818], [10.24, 2.709, 15.107], [9.8, 3.001, 11.46], [8.41, 6.076, 9.721], [5.179, 6.868, 13.271], [2.778, 10.134, 8.143], [3.336, 7.597, 11.183], [1.266, 2.675, 8.034], [3.678, 4.028, 8.345], [6.469, 0.862, 6.648], [5.76, 5.805, 12.22], [6.579, 0.708, 12.432], [7.881, 1.691, 12.332], [7.447, 4.266, 7.908], [7.717, 10.283, 6.592], [4.834, 8.659, 7.356], [3.55, 8.438, 5.064], [7.115, 0.474, 9.5], [1.484, 5.181, 6.753], [7.299, 7.582, 7.342], [0.858, 0.467, 12.954], [7.695, 9.477, 9.094], [8.374, 7.968, 12.233], [5.354, 0.035, 5.723], [1.835, 0.727, 10.408], [2.321, 7.546, 5.686], [6.039, 0.431, 16.355], [2.778, 9.897, 18.192], [3.666, 4.425, 23.885], [6.112, 7.92, 23.933], [7.774, 0.89, 20.282], [6.431, 6.168, 22.121], [7.548, 0.92, 22.401], [2.887, 6.289, 18.342], [3.711, 6.165, 21.925], [1.952, 7.661, 16.397], [2.457, 8.116, 20.211], [8.965, 9.667, 21.924], [7.549, 4.419, 22.407], [8.919, 7.92, 23.882], [3.665, 0.921, 23.876], [2.3, 7.917, 22.403], [6.107, 0.915, 23.926], [1.368, 4.754, 18.43], [5.075, 0.89, 20.113], [2.833, 4.621, 16.357], [9.065, 9.794, 19.776], [7.86, 4.424, 20.33], [8.913, 0.922, 23.877], [5.407, 6.189, 17.143], [1.566, 8.069, 18.31], [10.213, 6.168, 23.51], [8.341, 7.939, 20.209], [2.3, 4.419, 22.407], [4.965, 9.666, 23.504], [6.43, 2.67, 22.119], [1.185, 9.668, 22.123], [6.67, 4.503, 17.647], [2.282, 2.779, 18.176], [6.11, 4.415, 23.936], [0.289, 6.617, 18.863], [8.959, 2.673, 21.925], [4.962, 6.166, 23.512], [2.297, 0.92, 22.405], [3.71, 2.676, 21.926], [9.012, 6.048, 19.754], [7.552, 7.917, 22.406], [3.858, 2.584, 19.743], [1.181, 6.167, 22.116], [7.952, 9.999, 18.176], [5.374, 3.598, 16.257], [7.87, 6.049, 18.152], [8.942, 2.703, 19.751], [8.917, 4.425, 23.882], [3.713, 9.665, 21.92], [1.18, 2.668, 22.115], [2.456, 1.047, 20.219], [5.072, 7.744, 20.059], [2.646, 4.42, 20.237], [7.269, 2.674, 18.515], [1.165, 0.973, 18.644], [4.308, 8.65, 15.773], [10.212, 9.667, 23.512], [4.181, 6.018, 19.871], [0.862, 7.916, 23.932], [0.856, 0.92, 23.934], [4.962, 2.668, 23.511], [5.108, 4.312, 19.273], [0.86, 4.416, 23.933], [10.314, 4.238, 19.626], [3.669, 7.919, 23.875], [4.068, 9.483, 19.898], [10.211, 2.668, 23.509], [3.684, 6.56, 16.243], [0.24, 4.598, 16.812], [6.463, 0.836, 18.542], [6.436, 9.666, 22.113], [8.959, 6.17, 21.924], [10.289, 1.08, 20.038], [8.218, 3.875, 16.483], [6.658, 7.668, 10.512], [10.335, 7.35, 10.725], [3.714, 2.905, 16.332], [5.301, 9.546, 18.278], [4.612, 3.652, 12.146], [3.467, 2.976, 14.364], [1.334, 4.341, 13.989], [5.558, 1.53, 13.344], [8.622, 8.775, 14.899], [0.21, 9.577, 18.515], [9.344, 0.689, 14.237], [4.542, 1.814, 17.901], [7.104, 8.105, 16.832], [2.551, 9.328, 13.821], [3.09, 0.963, 15.911], [4.364, 10.262, 16.685], [3.988, 6.371, 14.254]]}, "structure_after_r2SCAN": {"cell_angstrom": [10.5, 10.5, 29.0], "elements": "Si Si O O Si O O Si O Si Si Si O O O O Si Si O O O O Si O O O O O Si O Si O O O O O Si O Si O Si O O O O O O O O O Si O Si Si Si Si O Si O O O O O Si Si O O O O O O Si O O O O O O Hf O O O O O Hf O O Hf O Hf O O Hf O O O Hf Hf O Hf Hf O O Hf O O O O Hf Hf O Hf Hf Hf O O O O Hf O O O O O O O Hf O Hf Hf O O Hf O O O O Hf Hf Hf O Hf O O O O Sr Sr Nb O O O Sr O O O Sr O Sr Sr O Nb O", "tags": "1001111011100101110100101010010110101001110001111110100011100001001110101122122121122222211111211212222112122221212111122211111121222121212111221111111111111111111", "positions_angstrom": [[10.5, 3.749, 16.163], [10.06, 7.42, 6.162], [2.42, 7.739, 7.3], [3.777, 8.089, 9.665], [8.105, 8.55, 13.452], [0.706, 3.557, 9.32], [6.05, 5.487, 9.763], [6.4, 3.985, 6.708], [6.328, 0.346, 10.887], [4.536, 2.475, 12.932], [8.589, 2.524, 10.953], [7.18, 6.887, 5.856], [9.618, 8.591, 7.214], [3.549, 1.253, 12.471], [2.889, 2.609, 8.225], [0.598, 9.254, 9.454], [2.016, 1.361, 11.881], [7.566, 4.975, 9.367], [6.654, 5.325, 5.766], [0.706, 5.215, 11.543], [2.307, 5.9, 5.505], [6.117, 7.909, 5.125], [5.003, 4.906, 10.975], [0.992, 3.598, 6.699], [4.118, 4.064, 9.846], [8.722, 7.001, 5.296], [7.329, 10.002, 13.208], [6.251, 1.048, 8.272], [8.091, 9.01, 7.579], [3.718, 5.958, 11.297], [3.432, 8.661, 8.151], [1.954, 3.012, 11.787], [10.788, 2.686, 17.465], [0.709, 1.144, 8.146], [7.828, 3.828, 10.496], [4.889, 4.062, 7.278], [0.76, 3.767, 10.926], [2.571, 5.163, 7.979], [4.986, 8.916, 5.75], [2.226, 8.039, 11.968], [1.447, 10.499, 9.066], [6.829, 7.564, 13.931], [0.806, 8.001, 5.258], [0.138, 6.085, 6.923], [6.625, 2.439, 6.127], [4.876, 8.125, 12.105], [8.452, 1.426, 9.764], [10.901, 3.05, 14.781], [10.062, 2.78, 11.459], [8.546, 6.204, 9.532], [5.552, 6.948, 13.122], [2.778, 10.134, 8.143], [3.528, 7.566, 11.211], [1.266, 2.675, 8.034], [3.678, 4.028, 8.345], [6.469, 0.862, 6.648], [6.04, 5.783, 12.152], [6.768, 0.749, 12.426], [7.98, 1.826, 12.299], [7.447, 4.266, 7.908], [7.717, 10.283, 6.592], [4.834, 8.659, 7.356], [3.55, 8.438, 5.064], [7.161, 0.522, 9.488], [1.484, 5.181, 6.753], [7.299, 7.582, 7.342], [1.139, 0.562, 12.956], [7.73, 9.525, 9.079], [8.629, 8.061, 12.039], [5.354, 0.035, 5.723], [1.991, 0.798, 10.393], [2.321, 7.546, 5.686], [6.889, 0.953, 16.021], [3.596, 10.378, 17.84], [4.53, 4.937, 23.542], [6.975, 8.432, 23.59], [8.613, 1.389, 19.941], [7.295, 6.68, 21.778], [8.412, 1.432, 22.058], [3.655, 6.865, 18.073], [4.574, 6.676, 21.581], [2.683, 8.171, 16.104], [3.234, 8.682, 19.898], [9.829, 10.179, 21.581], [8.412, 4.931, 22.064], [9.783, 8.432, 23.538], [4.529, 1.432, 23.533], [3.163, 8.429, 22.059], [6.97, 1.427, 23.582], [2.182, 5.262, 18.054], [5.922, 1.402, 19.791], [3.606, 5.118, 16.29], [9.891, 10.313, 19.433], [8.705, 4.912, 20.007], [9.776, 1.434, 23.534], [6.112, 6.667, 17.102], [2.338, 8.594, 18.025], [11.077, 6.679, 23.167], [9.171, 8.441, 19.83], [3.164, 4.931, 22.064], [5.828, 10.177, 23.161], [7.294, 3.182, 21.775], [2.049, 10.18, 21.78], [7.456, 4.936, 17.314], [3.082, 3.233, 17.881], [6.974, 4.927, 23.593], [1.078, 7.098, 18.481], [9.822, 3.185, 21.581], [5.826, 6.678, 23.169], [3.16, 1.432, 22.062], [4.573, 3.188, 21.583], [9.842, 6.525, 19.414], [8.415, 8.429, 22.063], [4.694, 3.083, 19.423], [2.044, 6.679, 21.772], [8.79, 10.525, 17.824], [6.087, 4.133, 15.896], [8.692, 6.452, 17.824], [9.784, 3.2, 19.412], [9.781, 4.937, 23.539], [4.576, 10.177, 21.577], [2.043, 3.18, 21.772], [3.314, 1.494, 19.887], [5.86, 8.274, 19.713], [3.496, 4.937, 19.873], [8.088, 3.175, 18.201], [1.996, 1.459, 18.326], [5.077, 9.088, 15.519], [11.076, 10.179, 23.168], [5.056, 6.509, 19.484], [1.725, 8.427, 23.589], [1.719, 1.432, 23.591], [5.825, 3.18, 23.168], [5.961, 4.74, 18.994], [1.724, 4.928, 23.589], [11.139, 4.726, 19.265], [4.532, 8.43, 23.532], [4.861, 10.028, 19.55], [11.074, 3.18, 23.166], [4.447, 7.082, 16.075], [1.033, 4.994, 16.436], [7.289, 1.342, 18.21], [7.299, 10.178, 21.77], [9.822, 6.682, 21.581], [11.14, 1.575, 19.731], [8.981, 4.319, 16.14], [6.846, 7.694, 10.417], [10.499, 7.356, 10.641], [4.44, 3.402, 16.079], [6.118, 10.077, 17.941], [5.139, 3.506, 11.888], [3.942, 3.393, 14.153], [1.915, 4.866, 13.686], [5.733, 1.473, 13.415], [9.068, 8.893, 14.677], [1.0, 10.093, 18.163], [9.643, 1.045, 14.16], [5.367, 2.315, 17.574], [7.858, 8.51, 16.776], [2.837, 9.462, 13.811], [3.85, 1.435, 15.691], [5.202, 10.768, 16.321], [4.362, 6.586, 14.152]]}, "run_times": ["melt and quench of 2 cells with the learned potential PET-MAD, 64 runs (163 atoms): 3,030 to 8,620 s each on 4 vCPUs (AMD EPYC, Intel Xeon).", "r²SCAN relaxation, 128 runs (163 atoms): 146 to 1,236 s each on 16 vCPUs (AMD EPYC, Intel Xeon).", "HSE06 single point, 4 runs (163 atoms): 432 to 804 s each on 16 vCPUs (AMD EPYC)."]}